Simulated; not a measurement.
{"formula": "TlRhNpS3", "space_group": "P2_1/m", "property": "relaxed structure and formation energy", "method": {"name": "r²SCAN+rVV10", "program": "dft", "known_error": "On compounds of Pa to Cm in our tests, with or without rVV10, it missed over 50 measured formation enthalpies by 0.07 to 0.08 eV per atom and 147 volumes by 2.2% on average."}, "notes": ["A learned potential took the relaxation's first steps, and DFT finished it. No distortion of lower symmetry was looked for, except any that an order of spins or orbitals brings, so the crystal may be unstable against one.", "The values with spin–orbit coupling rest on a further run, with no atom moved and the spins started along c. All the others leave it out. With Pa to Cm we haven't tested the coupling's effect on the formation energy against measurement, and it can differ much between functionals and between programs.", "The hull is built from a list of measured and predicted phases of these elements, in the same method. Most of those were relaxed by a learned potential and then loosely by DFT, which in a few left the potential's cell as it was.", "In our tests the cohesive energies of 22 transition metals missed by 0.4 eV per atom on average, and a compound carries its elements' errors in proportion.", "In our tests the cohesive energies of Th to Cm missed by up to 1 eV per atom.", "Without spin–orbit coupling, which lowers free atoms of Tl, Pb, Bi and Po, the cohesive energy is too high.", "The states at the Fermi level are averaged over about 0.1 eV.", "A label such as S1 counts that element's sites, in the structure's order.", "The formation energy is relative to hcp Tl, fcc Rh, α-Np and orthorhombic S₈.", "Our list of phases has no other structure of this formula, so none was compared.", "A partly filled 5f shell has several states in r²SCAN, and a calculation can end in one that is up to 0.1 eV per atom above the lowest, with another gap and another ranking of the magnetic orders.", "The moments on neptunium are the spins alone, without the orbital moment, which opposes the spin and is usually as large or larger. The real moments on neptunium, and their order, may be quite different, or they may vanish.", "Neptunium has no stable isotope, so this crystal is radioactive.", "r²SCAN puts the filled 5f levels of neptunium too high and the empty ones too low, which can close a gap.", "r²SCAN+rVV10 can give a metal moments that are too large, or that the real one lacks, and can choose the wrong order."], "structure": {"cell": {"a": 8.657, "b": 3.993, "c": 8.914, "beta": 105.12}, "sites": [["Tl", "2e", 0.1883, 0.25, 0.231], ["Rh", "2e", 0.0844, 0.25, 0.5887], ["Np", "2e", 0.6751, 0.25, 0.1585], ["S", "2e", 0.1242, 0.25, 0.8655], ["S", "2e", 0.5476, 0.25, 0.8426], ["S", "2e", 0.8055, 0.25, 0.4659]], "relaxed_in": "r²SCAN+rVV10", "before_relaxation": {"source": "a calculated one from the Alexandria database", "space_group": "P2_1/m", "cell": {"a": 8.711, "b": 3.972, "c": 9.105, "beta": 106.76}, "sites": [["Tl", "2e", 0.1947, 0.25, 0.2372], ["Rh", "2e", 0.0848, 0.25, 0.5931], ["Np", "2e", 0.6765, 0.25, 0.1545], ["S", "2e", 0.1282, 0.25, 0.8668], ["S", "2e", 0.539, 0.25, 0.8456], ["S", "2e", 0.8002, 0.25, 0.4577]]}}, "values": {"formation_energy_eV_per_atom": -1.071, "energy_above_hull_meV_per_atom": 133, "cohesive_energy_eV_per_atom": 4.79, "band_gap_eV": 0.0, "states_at_fermi_level_per_eV_per_atom": 0.41, "unenhanced_sommerfeld_coefficient_mJ_per_K2_per_mol_of_atoms": 0.96, "density_g_per_cm3": 7.15, "volume_Å3_per_atom": 24.79, "magnetic_order": "antiferromagnetic", "kind_of_order_is_decided_in_this_method": true, "net_moment_μB_per_formula_unit": 0.0, "formation_energy_with_spin_orbit_eV_per_atom": -1.033, "band_gap_with_spin_orbit_eV": 0.0, "states_at_fermi_level_with_spin_orbit_per_eV_per_atom": 0.38, "dimensions_of_bonding": 3, "is_polar": false, "nearest_neighbours_Å": {"Rh–S": 2.32, "Np–S": 2.68, "Tl–S": 3.16}, "neighbours": {"Tl": "7 S at 3.16 to 3.35 Å and 1 Rh at 3.53 Å", "Rh": "4 S (2 at 2.32, 1 at 2.38 and 1 at 2.40 Å), 2 Rh at 2.72 Å, 2 Np at 3.31 Å and 1 Tl at 3.53 Å [RhS₄ tetrahedron, angles 105 to 119°]", "Np": "6 S at 2.68 to 2.77 Å and 2 Rh at 3.31 Å [NpS₆ octahedron, angles 84 to 96°]", "S1": "1 Rh at 2.40 Å, 2 Np at 2.69 Å and 3 Tl (1 at 3.16 and 2 at 3.29 Å)", "S2": "3 Np (1 at 2.74 and 2 at 2.77 Å) and 2 Tl at 3.23 Å", "S3": "3 Rh (2 at 2.32 and 1 at 2.38 Å), 1 Np at 2.68 Å and 2 Tl at 3.35 Å"}, "shortest_distances_of_other_pairs_Å": {"Tl–Tl": 3.99, "Np–Np": 3.99}, "lowest_mixture_of_other_formulas": [{"formula": "Np3S5", "space_group": "Pnma", "share_of_atoms": 0.349, "formation_energy_eV_per_atom": -2.07, "structure_is_from": "the Materials Project"}, {"formula": "Tl4NpS4", "space_group": "C2/m", "share_of_atoms": 0.32, "formation_energy_eV_per_atom": -0.96, "structure_is_from": "Alexandria"}, {"formula": "Rh17S15", "space_group": "Pm-3m", "share_of_atoms": 0.245, "formation_energy_eV_per_atom": -0.563, "structure_is_from": "the Materials Project"}, {"formula": "Rh3Tl2S2", "space_group": "R-3m", "share_of_atoms": 0.085, "formation_energy_eV_per_atom": -0.413, "structure_is_from": "the Materials Project"}], "energy_above_that_mixture_meV_per_atom": 133}, "notes_on_the_results": {"notes": ["Through its 7 S, Tl shares faces with 2 Tl, edges with 2 Tl, 3 Rh and 4 Np, and corners with 3 Rh and 6 Np. Through its 4 S, Rh shares edges with 3 Tl, 2 Rh and 2 Np, and corners with 3 Tl, 2 Rh (Rh–S–Rh 119°) and 1 Np. Through its 6 S, Np shares edges with 4 Tl, 2 Rh and 4 Np, and corners with 6 Tl and 1 Rh."]}, "run_times": {"relaxation_and_ground_state": ["The learned potential PET-OMat, first guess at the structure, which DFT may not use (12 atoms): 6 s on 4 vCPUs (AMD EPYC).", "r²SCAN+rVV10 single point (12 atoms, 36 k-points, spin-polarised): 2.4 min on 4 vCPUs (Intel Xeon).", "r²SCAN+rVV10 single point, 13 runs (spin-polarised, light settings): from 28 s (24 atoms, 84 k-points) to 8.2 min (24 atoms, 80 k-points) on 16 vCPUs, summing to 31 min.", "r²SCAN+rVV10 single point (48 atoms, 48 k-points, spin-polarised, light settings): 18 min on 32 vCPUs (Intel Xeon).", "r²SCAN+rVV10 relaxation, 5 runs (spin-polarised): from 2.9 min (12 atoms, 336 k-points, 5 steps) to 10 min (12 atoms, 144 k-points, 13 steps) on 16 vCPUs, summing to 33 min.", "r²SCAN+rVV10 single point with band energies (24 atoms, 168 k-points, bands at 140 k-points, spin-polarised): 2.2 min on 16 vCPUs (AMD EPYC).", "r²SCAN+rVV10 single point with density of states (24 atoms, 40 k-points, 320-point k-mesh for the density of states, spin-polarised): 62 s on 16 vCPUs (AMD EPYC).", "r²SCAN+rVV10+SOC single point with density of states (24 atoms, 40 k-points, 320-point k-mesh for the density of states): 41 min on 16 vCPUs (Intel Xeon).", "Together these used 39 vCPU-hours."]}}